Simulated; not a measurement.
{"formula": "Sc3RuPd2Ge3", "space_group": "Amm2", "property": "plasma frequency and Fermi velocity", "method": {"name": "r²SCAN", "program": "The DFT code and BoltzTraP2 26.3.1", "known_error": "In our tests on 28 metals, its plasma frequencies missed the measured ones by 13% in the median and were mostly too high, most of all in the magnets Fe and FeSn, at 1.7 and 2.6 times the measured."}, "notes": ["BoltzTraP2 interpolated the bands from 602 irreducible k-points. The sums over the Fermi surface are at 300 K, without spin–orbit coupling. The plasma frequency is Drude's, unscreened. All electrons are taken to have one mean free path λ, which isn't calculated. Correlations that make electrons heavier are left out."], "values": {"plasma_frequency_eV": 3.53, "rms_fermi_velocity_1e5_m_per_s": 4.23, "resistivity_times_mean_free_path_1e-16_ohm_m2": 17.9, "lowest_plasma_frequency_eV": 1.79, "highest_plasma_frequency_eV": 5.14, "resistivity_times_mean_free_path_along_best_axis_1e-16_ohm_m2": 9.45, "resistivity_times_mean_free_path_along_worst_axis_1e-16_ohm_m2": 51.4}, "structure": {"cell": {"a": 3.861, "b": 11.646, "c": 6.735}, "sites": [["Sc", "2a", 0, 0, 0], ["Sc", "4d", 0, 0.2084, 0.3646], ["Ru", "2b", 0.5, 0, 0.3327], ["Pd", "4e", 0.5, 0.124, 0.6997], ["Ge", "2a", 0, 0, 0.5666], ["Ge", "4e", 0.5, 0.1647, 0.0772]], "relaxed_in": "r²SCAN", "starting_structure": "a calculated one from the Open Quantum Materials Database"}, "ground_state": {"method": "r²SCAN", "program": "dft", "energy_above_hull_meV_per_atom": 9, "magnetic_order": "none"}, "notes_on_the_results": {"notes": ["The plasma frequency is 5.14 eV along a, 2.77 along b and 1.79 along c, with a root mean square of 3.53. On their own k-mesh, these sums have 0.45 states per eV and atom at the Fermi level.", "The resistivity times λ is 9.45 × 10⁻¹⁶ Ω m² along a, 23.4 along b and 51.4 along c, with a harmonic mean of 17.9."]}, "run_times": {"this_property": ["r²SCAN single point with band energies (9 atoms, 300 k-points, bands at 92 k-points): 24 s on 4 vCPUs (AMD EPYC).", "r²SCAN single point with band energies, 4 runs (9 atoms, 300 k-points): from 16 s (bands at 228 k-points) to 25 s (bands at 320 k-points) on 16 vCPUs (AMD EPYC), summing to 83 s.", "BoltzTraP2, band interpolation and Boltzmann transport, 3 runs (9 atoms, 6 bands): from 4 s (228 irreducible k-points) to 6 s (602 irreducible k-points) on 4 vCPUs (AMD EPYC), summing to 15 s.", "Together these used 25 vCPU-minutes."]}}